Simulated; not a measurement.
{"material": "amorphous SiO₂/largely crystalline HfO₂ with an oxide layer of 50% Ce and 50% Sr", "family": "dipole layers between amorphous silica and largely crystalline hafnia", "design": {"dopant": "Sr", "codopant": "Ce", "share": 50}, "added_cations_1e14_per_cm2": {"Ce": 3.63, "Sr": 3.63}, "method": "Learned potentials made this structure. NEP89 quenched the two films, and PET-MAD relaxed them, and then, with every mass set to 25 u, melted the middle of the stack at 5000 K, held it at 3200 K for 4.5 ps, cooled it to 1400 K in 9 ps and then to 100 K, and relaxed it. r²SCAN at 500 eV (PAW, Γ point, dipole correction) then relaxed it for up to 12 steps, towards 0.12 eV/Å. Atoms tagged 0 stayed where the potentials put them, and those tagged 2 moved as one body. The undoped stacks' and crystalline oxides' values were calculated beforehand in the DFT code, with the same PAW files. A threshold shift is the vacuum step of a blank, which is the same stack with a layer of HfO₂, less this stack's.", "check_against_measurements": "This method missed its check: for six elements, differences between mean shifts were 0.32 V off, where 0.25 was allowed and predicting no change gives 0.44. That supports a large change's direction, and not its size. The other quantities are unchecked. No measured shift was compared for Ce. Measured with Sr alone, in other stacks: the most negative of five caps of unknown dose (Kirsch et al., Applied Physics Letters, 2008), whose shifts were 0.25 to 0.6 V in size (Sivasubramani et al., VLSI Symposium 2007).", "limits": "There is no silicon channel, gate metal or fixed charge, and the layer was put at the interface by hand. The potentials have no explicit long-range electrostatics. PET-MAD's energies favour large dipoles more than r²SCAN's do, so it probably exaggerates differences between layers. The slab's free faces can set its gap. The melt's height is fixed by an assumed volume for each oxide, which the added thickness mostly repeats.", "note": "This is one small glass. Its step scatters from glass to glass by 0.6 to 1.2 V, depending on the layer, so only the mean of many is a prediction. A state's shares are as the DFT code divides it among the atoms, and another division would give other shares.", "zero_of_the_shifts": "The blank only adds HfO₂ to HfO₂, which should shift nothing, yet its vacuum step lies 0.26 ± 0.05 V from that of the stack with no layer, for an unknown cause. So the zero of these shifts is unsure by about that much, and those from the blank were mostly more negative than the measured ones.", "threshold_shift_of_all_cells_V": {"mean": -0.709, "standard_error": 0.071, "cells": 123, "mean_from_the_stack_with_no_layer": -0.44}, "r2SCAN": {"vacuum_step_hafnia_less_silica_eV": -0.75, "slab_gap_eV": 1.639, "highest_filled_state_shares": {"O": 0.96, "Si": 0.0, "Hf": 0.04, "Sr": 0.0, "Ce": 0.0}, "lowest_empty_state_shares": {"O": 0.04, "Si": 0.0, "Hf": 0.0, "Sr": 0.0, "Ce": 0.95}, "threshold_shift_V": -1.177, "largest_force_left_eV_per_angstrom": 0.064, "dopants": {"Ce": {"effective_coordination_number": 5.26, "oxygen_bond_angstrom": 2.249, "share_of_its_oxygens_on_Si": 0.19, "share_of_its_oxygens_on_Hf": 0.81}, "Sr": {"effective_coordination_number": 5.75, "oxygen_bond_angstrom": 2.551, "share_of_its_oxygens_on_Si": 0.45, "share_of_its_oxygens_on_Hf": 0.73}}, "Si_O_Si_bridges": 41, "oxygens_on_one_Si": 14, "O_O_bonds": 0}, "structure_from_the_learned_potentials": {"cell_angstrom": [10.5, 10.5, 29.0], "elements": "O O O O Si O O Si Si Si O O Si O O O O Si Si O O O O O Si Si O Si O O O O O Si Si Si O Si Si Si Si O O O O O O Si O O O O O O O O O O Si Si Si O O Si O O Si O O O Si O O O O O Hf O O Hf O O O O Hf O O O O O O O Hf O Hf O Hf O O Hf O O Hf Hf Hf Hf O Hf Hf O O Hf O O Hf O O O O O O Hf Hf O Hf O O O O O Hf Hf Hf O O Hf O Hf O O Hf O O O O O O Sr Sr Sr O O O Ce O Sr Ce O O O Ce O O Ce", "tags": "10110100000110001001000101100101011111111000110110010101111011101001000121111222212212211111221112221112111221121212212121112112121222221221122211111111111111111111", "positions_angstrom": [[2.905, 9.188, 17.757], [8.428, 9.501, 7.274], [1.279, 2.322, 9.427], [3.639, 5.384, 12.402], [6.46, 1.243, 5.798], [7.822, 2.454, 13.166], [7.334, 5.438, 5.515], [0.918, 10.482, 6.312], [5.293, 10.36, 8.043], [8.407, 6.592, 5.973], [3.147, 2.494, 5.881], [3.701, 2.964, 13.534], [6.788, 2.909, 12.053], [2.041, 4.934, 5.851], [6.105, 4.55, 7.765], [6.341, 0.931, 7.39], [5.222, 0.064, 9.646], [0.314, 2.493, 8.125], [7.405, 8.448, 7.97], [1.948, 10.283, 9.843], [0.814, 1.424, 7.035], [8.409, 8.034, 5.143], [5.873, 8.886, 7.581], [4.92, 5.087, 10.069], [0.693, 5.272, 6.719], [8.598, 9.85, 10.385], [5.74, 1.692, 11.742], [3.574, 0.929, 5.926], [9.287, 2.164, 8.518], [5.155, 2.615, 9.276], [3.861, 0.274, 7.402], [3.375, 1.647, 10.863], [2.281, 0.068, 5.414], [0.816, 9.397, 9.121], [4.888, 1.484, 10.383], [10.37, 4.549, 11.707], [9.361, 6.656, 17.989], [1.262, 6.432, 9.556], [8.704, 2.398, 10.083], [10.21, 6.667, 19.472], [1.858, 1.254, 10.537], [7.872, 6.982, 7.466], [10.147, 10.115, 5.364], [5.003, 0.852, 5.128], [8.746, 9.145, 11.794], [0.749, 7.941, 9.773], [0.218, 3.897, 7.384], [9.36, 6.206, 14.096], [1.149, 1.224, 11.992], [9.927, 5.966, 5.948], [1.153, 6.205, 7.947], [2.75, 6.38, 10.128], [7.592, 0.254, 5.138], [1.042, 4.22, 12.754], [3.555, 4.084, 7.892], [8.152, 0.918, 10.522], [5.055, 7.362, 11.318], [0.226, 7.055, 14.315], [4.507, 4.356, 13.348], [6.264, 4.364, 6.133], [4.099, 6.162, 11.006], [9.933, 10.086, 9.521], [0.284, 5.471, 10.421], [4.898, 4.13, 8.805], [9.818, 3.175, 11.008], [6.743, 2.852, 5.683], [3.355, 4.049, 6.266], [9.26, 5.48, 12.57], [0.94, 9.397, 7.516], [4.732, 4.597, 5.578], [8.635, 9.6, 5.665], [7.631, 8.735, 9.566], [4.558, 9.52, 22.056], [5.527, 8.787, 18.559], [0.935, 7.706, 19.356], [7.879, 1.532, 17.55], [1.65, 2.452, 13.689], [7.326, 0.774, 23.816], [2.029, 9.518, 21.85], [0.786, 2.52, 23.439], [7.326, 7.776, 23.828], [8.704, 3.983, 20.223], [7.326, 4.269, 23.822], [4.883, 4.274, 23.865], [4.376, 8.119, 16.872], [4.883, 7.768, 23.867], [4.562, 2.522, 22.051], [7.713, 9.619, 19.374], [9.138, 1.471, 19.883], [3.679, 4.266, 20.206], [1.929, 2.47, 19.129], [5.965, 4.209, 12.627], [6.031, 2.521, 23.445], [9.805, 9.52, 22.059], [4.452, 6.039, 19.631], [5.446, 9.304, 15.592], [7.464, 2.833, 19.108], [4.884, 0.773, 23.867], [7.277, 6.029, 21.867], [6.03, 9.52, 23.448], [0.636, 10.382, 18.905], [6.352, 6.308, 19.374], [9.916, 4.854, 17.168], [0.781, 6.021, 23.441], [4.022, 2.39, 19.253], [2.154, 9.332, 19.617], [6.372, 3.023, 15.572], [3.443, 7.77, 22.336], [6.026, 6.021, 23.448], [9.208, 5.043, 15.248], [10.256, 1.952, 14.294], [8.69, 7.772, 22.35], [0.282, 5.123, 19.409], [7.276, 9.522, 21.863], [7.516, 7.703, 18.56], [4.56, 6.022, 22.048], [10.138, 4.274, 23.87], [5.602, 3.653, 18.592], [2.08, 7.774, 23.814], [1.662, 3.559, 15.479], [9.806, 6.024, 22.055], [0.123, 3.047, 19.872], [5.821, 9.984, 20.089], [3.645, 0.42, 20.145], [3.446, 4.272, 22.333], [2.261, 0.936, 14.941], [5.969, 1.373, 19.656], [2.033, 2.523, 21.85], [3.597, 7.796, 20.244], [2.08, 4.268, 23.807], [7.354, 8.713, 15.436], [3.448, 0.771, 22.334], [8.694, 4.273, 22.348], [10.139, 0.772, 23.868], [9.809, 2.524, 22.056], [0.785, 9.518, 23.44], [3.759, 1.883, 17.351], [8.696, 0.772, 22.345], [2.079, 0.768, 23.804], [10.288, 0.421, 16.533], [9.162, 0.162, 18.255], [2.03, 6.027, 21.854], [10.137, 7.769, 23.872], [7.282, 2.526, 21.861], [2.931, 7.597, 15.525], [8.941, 7.425, 20.197], [8.016, 10.428, 14.685], [7.328, 7.086, 11.615], [4.717, 1.198, 15.129], [10.204, 10.114, 13.405], [8.512, 8.945, 17.051], [4.545, 5.095, 14.809], [10.281, 2.988, 17.848], [1.579, 1.645, 16.929], [1.085, 5.88, 16.737], [0.732, 8.314, 16.73], [8.41, 2.078, 15.24], [7.429, 3.328, 10.576], [7.936, 4.25, 17.569], [8.088, 7.272, 14.133], [6.003, 4.79, 16.664], [6.563, 7.126, 16.695], [4.145, 6.192, 17.663], [2.186, 5.701, 14.99]]}, "structure_after_r2SCAN": {"cell_angstrom": [10.5, 10.5, 29.0], "elements": "O O O O Si O O Si Si Si O O Si O O O O Si Si O O O O O Si Si O Si O O O O O Si Si Si O Si Si Si Si O O O O O O Si O O O O O O O O O O Si Si Si O O Si O O Si O O O Si O O O O O Hf O O Hf O O O O Hf O O O O O O O Hf O Hf O Hf O O Hf O O Hf Hf Hf Hf O Hf Hf O O Hf O O Hf O O O O O O Hf Hf O Hf O O O O O Hf Hf Hf O O Hf O Hf O O Hf O O O O O O Sr Sr Sr O O O Ce O Sr Ce O O O Ce O O Ce", "tags": "10110100000110001001000101100101011111111000110110010101111011101001000121111222212212211111221112221112111221121212212121112112121222221221122211111111111111111111", "positions_angstrom": [[2.755, 8.89, 17.425], [8.428, 9.501, 7.274], [1.306, 2.27, 9.397], [3.515, 5.276, 12.232], [6.46, 1.243, 5.798], [7.86, 2.505, 12.996], [7.334, 5.438, 5.515], [0.918, 10.482, 6.312], [5.293, 10.36, 8.043], [8.407, 6.592, 5.973], [3.147, 2.494, 5.881], [3.526, 2.898, 13.365], [6.753, 2.888, 11.945], [2.041, 4.934, 5.851], [6.105, 4.55, 7.765], [6.341, 0.931, 7.39], [5.215, 0.046, 9.641], [0.314, 2.493, 8.125], [7.405, 8.448, 7.97], [1.949, 10.172, 9.802], [0.814, 1.424, 7.035], [8.409, 8.034, 5.143], [5.873, 8.886, 7.581], [4.919, 5.197, 9.982], [0.693, 5.272, 6.719], [8.594, 9.833, 10.396], [5.712, 1.636, 11.736], [3.574, 0.929, 5.926], [9.287, 2.164, 8.518], [5.071, 2.628, 9.339], [3.861, 0.274, 7.402], [3.326, 1.51, 10.886], [2.281, 0.068, 5.414], [0.756, 9.349, 9.109], [4.837, 1.44, 10.392], [10.352, 4.479, 11.608], [9.213, 6.237, 17.628], [1.267, 6.444, 9.539], [8.665, 2.349, 10.044], [10.059, 6.282, 19.105], [1.819, 1.143, 10.476], [7.872, 6.982, 7.466], [10.147, 10.115, 5.364], [5.003, 0.852, 5.128], [8.756, 9.084, 11.774], [0.577, 7.887, 9.742], [0.218, 3.897, 7.384], [9.264, 6.071, 13.888], [1.012, 1.092, 11.868], [9.927, 5.966, 5.948], [1.153, 6.205, 7.947], [2.763, 6.579, 10.078], [7.592, 0.254, 5.138], [0.944, 4.146, 12.738], [3.555, 4.084, 7.892], [8.092, 0.882, 10.486], [5.018, 7.35, 11.45], [0.091, 6.964, 14.126], [4.392, 4.247, 13.17], [6.264, 4.364, 6.133], [4.066, 6.203, 10.974], [9.914, 10.108, 9.513], [0.42, 5.352, 10.362], [4.898, 4.13, 8.805], [9.795, 3.115, 10.938], [6.743, 2.852, 5.683], [3.355, 4.049, 6.266], [9.198, 5.422, 12.337], [0.94, 9.397, 7.516], [4.732, 4.597, 5.578], [8.635, 9.6, 5.665], [7.628, 8.725, 9.556], [4.411, 9.161, 21.678], [5.389, 8.386, 18.266], [0.754, 7.366, 19.004], [7.756, 1.107, 17.222], [1.488, 2.267, 13.544], [7.18, 0.414, 23.438], [1.882, 9.159, 21.472], [0.64, 2.161, 23.06], [7.18, 7.417, 23.449], [8.594, 3.605, 19.839], [7.179, 3.91, 23.444], [4.736, 3.915, 23.486], [4.22, 7.808, 16.544], [4.736, 7.409, 23.489], [4.415, 2.163, 21.673], [7.582, 9.252, 19.022], [8.956, 1.073, 19.57], [3.57, 3.915, 19.829], [1.836, 2.131, 18.774], [5.859, 4.151, 12.471], [5.885, 2.162, 23.066], [9.658, 9.16, 21.681], [4.328, 5.688, 19.285], [5.264, 9.038, 15.31], [7.355, 2.447, 18.743], [4.738, 0.413, 23.489], [7.131, 5.67, 21.489], [5.883, 9.161, 23.07], [0.52, 10.118, 18.662], [6.233, 5.86, 18.896], [9.908, 4.451, 16.851], [0.634, 5.662, 23.062], [3.92, 2.026, 18.893], [2.01, 8.983, 19.283], [6.164, 2.762, 15.239], [3.297, 7.411, 21.958], [5.879, 5.662, 23.07], [9.182, 4.847, 14.964], [10.165, 1.744, 14.238], [8.544, 7.413, 21.971], [0.149, 4.733, 19.03], [7.129, 9.163, 21.485], [7.383, 7.345, 18.199], [4.414, 5.663, 21.67], [9.992, 3.915, 23.491], [5.505, 3.292, 18.228], [1.933, 7.414, 23.436], [1.496, 3.287, 15.382], [9.66, 5.665, 21.677], [-0.002, 2.624, 19.546], [5.695, 9.632, 19.747], [3.515, 0.06, 19.782], [3.3, 3.912, 21.954], [2.169, 0.674, 14.605], [5.848, 1.008, 19.283], [1.886, 2.164, 21.472], [3.443, 7.432, 19.878], [1.933, 3.908, 23.429], [7.179, 8.501, 15.137], [3.302, 0.412, 21.955], [8.548, 3.913, 21.969], [9.993, 0.413, 23.489], [9.662, 2.165, 21.677], [0.638, 9.159, 23.062], [3.67, 1.475, 17.02], [8.55, 0.412, 21.966], [1.933, 0.409, 23.426], [10.264, -0.131, 16.215], [9.054, -0.233, 17.929], [1.884, 5.668, 21.476], [9.991, 7.41, 23.493], [7.135, 2.167, 21.483], [2.782, 7.332, 15.198], [8.789, 7.05, 19.825], [7.78, 10.269, 14.486], [7.303, 6.998, 11.436], [4.615, 0.892, 14.738], [10.237, 9.878, 13.486], [8.384, 8.582, 16.728], [4.444, 4.973, 14.627], [10.14, 2.525, 17.54], [1.473, 1.245, 16.652], [1.006, 5.608, 16.484], [0.584, 7.968, 16.441], [8.209, 1.91, 15.062], [7.381, 3.294, 10.463], [7.886, 3.784, 17.111], [7.949, 7.067, 13.886], [5.893, 4.544, 16.418], [6.402, 6.842, 16.335], [3.993, 5.865, 17.326], [2.061, 5.427, 14.734]]}, "run_times": ["melt and quench of 2 cells with the learned potential PET-MAD, 64 runs (164 atoms): 2,319 to 6,924 s each on 4 vCPUs (AMD EPYC, Intel Xeon).", "r²SCAN relaxation, 128 runs (164 atoms): 512 to 8,379 s each on 16 vCPUs (AMD EPYC, Intel Xeon).", "HSE06 single point, 4 runs (164 atoms): 915 to 1,430 s each on 16 vCPUs (Intel Xeon)."]}